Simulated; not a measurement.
{"formula": "BiGaF6", "space_group": "R-3", "property": "refractive index and optical absorption", "method": {"name": "r²SCAN with spin–orbit coupling, by independent particles, with the shift that would give HSE06's gap without the coupling, and without excitons, local fields or phonons", "program": "dft", "known_error": "In our tests it missed 15 measured gaps of compounds of Tl, Pb or Bi by 0.4 eV on average, mostly too low, and eight refractive indices were 4% too high."}, "notes": ["Each transition is smeared by 0.1 eV, which limits how well an onset is placed.", "The remaining notes are on the crystal's structure and ground state.", "Without spin–orbit coupling, the gap in r²SCAN of a compound of Pb, Bi or Po can be far wider than the real one, as it is in PbTe and Bi₂Te₃.", "With spin–orbit coupling a gap in r²SCAN is usually too narrow, so it needn't be nearer the real one than the gap without."], "structure": {"cell": {"a": 5.265, "c": 14.529}, "sites": [["Bi", "3a", 0, 0, 0], ["Ga", "3b", 0, 0, 0.5], ["F", "18f", 0.0048, 0.2946, 0.5758]], "relaxed_in": "r²SCAN", "starting_structure": "a calculated one from the Alexandria database"}, "values": {"refractive_index_at_long_wavelengths": 1.62, "electronic_permittivity": 2.64, "refractive_index_at_589_nm": 1.65, "birefringence_at_long_wavelengths": 0.005, "birefringence_at_589_nm": 0.005, "abbe_number": 37, "onset_of_direct_absorption_at_1_per_μm_eV": 5.96, "onset_above_band_gap_eV": 0.26, "onset_of_direct_absorption_at_10_per_μm_eV": 5.96, "direct_absorption_at_589_nm_per_μm": 0, "efficiency_of_an_ideal_solar_cell_0.5_μm_thick_by_direct_absorption_percent": 0.0}, "ground_state": {"method": "r²SCAN", "program": "dft", "energy_above_hull_meV_per_atom": 40, "magnetic_order": "none"}, "notes_on_the_results": {"notes": ["Every transition is moved up by 0.97 eV, which without the coupling would make the least direct gap 6.67 eV, as in HSE06. The coupling narrows r²SCAN's least direct gap by 0.72 eV, to 4.98 eV, which the shift makes 5.96 eV. It narrows r²SCAN's band gap by 0.74 eV, and the same change turns the 6.44 eV in HSE06 into 5.70 eV.", "All polarisations reach 1 per μm together, at 5.96 eV.", "Up to 13 eV, the mean ε₂, smoothed, has peaks of 5.6 at 6.1 eV, 6.5 at 8.0 eV, 2.7 at 9.9 eV and 1.0 at 11.8 eV.", "Without the coupling, by the same functional and shift, absorption would reach 1 per μm at 6.67 eV, which is 0.23 eV above its band gap of 6.44 eV; the spread between polarisations would be 0.12 eV; the index at 589 nm would be 1.62; the Abbe number would be 46.4; a film's efficiency would be 0.0%."]}, "run_times": {"this_property": ["r²SCAN single point (8 atoms, 98 k-points): 7 s on 4 vCPUs (AMD EPYC).", "HSE06 single point with band energies (8 atoms, 50 k-points, bands at 2 k-points): 10 s on 16 vCPUs (AMD EPYC).", "r²SCAN+SOC single point with band energies (8 atoms, 98 k-points, with a search for the band edges over many further k-points): 6 s on 16 vCPUs (AMD EPYC).", "r²SCAN+SOC single point with independent-particle optics (8 atoms, 5×5×5 k-mesh, 20×20×20 k-mesh for the optics, 54 empty bands): 20 min on 16 vCPUs (AMD EPYC).", "r²SCAN single point with independent-particle optics (8 atoms, 5×5×5 k-mesh, 20×20×20 k-mesh for the optics, 27 empty bands): 93 s on 16 vCPUs (AMD EPYC).", "r²SCAN single point with independent-particle optics (8 atoms, 162 k-points, 27 empty bands): 5.9 min on 4 vCPUs (AMD EPYC).", "Together these used 6.2 vCPU-hours."]}}